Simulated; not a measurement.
{"formula": "MnNb3S6", "space_group": "P6_322", "property": "surface energy and work function", "of": {"face": "(1 0 -1 0)", "termination": "half a plane of Nb2S4, with MnNb2S4 at 1.68 Å beneath it as cut"}, "method": {"name": "r²SCAN on a slab", "program": "dft", "known_error": "In our r²SCAN tests on four faces of Fe and Ni, work functions were 0.25 to 1.0 eV too low, and Fe's mean surface energy matched measurement; other magnets' are untested."}, "notes": ["The slab was started in the crystal's magnetic order, and no other was tried at the face.", "The surface stress is rough: in our test on one face of a metal, it went from 0.8 to 1.9 N/m with the mesh and the thickness.", "The moments are sizes, for each element's outermost atoms, however deep those lie. Each is within a sphere whose radius is about 0.4 of its atom's shortest bond, so a change in that bond at the face changes the value by that alone.", "The cut leaves half of one plane on each side, and a face that ends in a whole plane can have very different values.", "The slab is bare and stoichiometric. A learned potential (PET-OMat) chose its cut and starting positions, from which r²SCAN relaxed it. A reconstruction may have been missed, and no other thickness was tried.", "The remaining notes are on the crystal's structure and ground state.", "Without a U, r²SCAN can turn an insulating sulfide or selenide with moments into a metal, as r²SCAN did GaV₄S₈ in our tests, though most such metals had no gap in HSE06 either.", "r²SCAN can give a metal moments that are too large, or that the real one lacks, and can choose the wrong order."], "values": {"surface_energy_J_per_m2": 1.39, "work_function_eV": 4.47, "tensile_surface_stress_averaged_over_directions_N_per_m": 0.0, "outer_atoms_move_out_from_slab_middle_A": {"S": -0.01, "Nb": -0.33}, "moment_within_spheres_of_topmost_atoms_μB": {"Mn": 4.0}, "their_moment_within_spheres_in_the_crystal_μB": {"Mn": 4.13}}, "structure": {"cell": {"a": 5.822, "c": 12.567}, "sites": [["Mn", "2c", "1/3", "2/3", 0.25], ["Nb", "2a", 0, 0, 0], ["Nb", "4f", "1/3", "2/3", 0.5014], ["S", "12i", 0.0015, 0.3325, 0.6239]], "relaxed_in": "r²SCAN", "starting_structure": "a calculated one from the Materials Project", "slab": {"atoms": 60, "thickness_A": 15.1, "surface_cell": {"a": 5.82, "b": 12.57, "gamma": 90.0}}}, "ground_state": {"method": "r²SCAN", "program": "dft", "energy_above_hull_meV_per_atom": 0, "magnetic_order": "ferromagnetic"}, "notes_on_the_results": {"notes": ["The cut breaks 10.9 Nb–Nb (3.36 Å), 10.9 Nb–S (2.48 to 2.51 Å) and 2.7 Mn–S (2.51 Å) bonds per nm², for the two new faces together.", "Another cut of this face gives 1.41 J/m², as the mean of its two sides."]}, "run_times": {"this_property": ["The learned potential PET-OMat, first guess at the structure, which DFT may not use (20 atoms): 9 s on 4 vCPUs (AMD EPYC).", "The learned potential PET-OMat, screening and relaxations of candidate slabs, 4 runs: from 35 s (at most 96 atoms, 1 face) to 3.7 min (at most 96 atoms, 8 faces) on 16 vCPUs (AMD EPYC), summing to 8.3 min.", "r²SCAN relaxation in a fixed cell, 6 runs (spin-polarised, cell with vacuum): from 35 s (20 atoms, 49 k-points, 4 steps) to 15 min (60 atoms, 21 k-points, 13 steps) on 16 vCPUs (AMD EPYC), summing to 32 min.", "r²SCAN single point, 10 runs (spin-polarised): from 39 s (20 atoms, 600 k-points) to 5.6 min (60 atoms, 40 k-points, cell with vacuum) on 16 vCPUs (AMD EPYC), summing to 34 min.", "Together these used 20 vCPU-hours.", "These runs were for 6 cuts of its faces together."]}}